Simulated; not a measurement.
{"formula": "BaPbP2O7", "space_group": "Pnma", "property": "electric field gradients and quadrupole couplings", "method": {"name": "r²SCAN", "program": "dft", "known_error": "In our tests on 74 crystals, 83 quadrupole couplings of various elements lay typically 10% from the measured ones, and within 25% four times in five, though small ones can be far off."}, "notes": ["The gradients are for atoms at rest. Vzz is the tensor's principal value of largest size. A coupling is the size of eQVzz/h, for the isotope's tabulated quadrupole moment Q (Stone, IAEA, INDC(NDS)-0833, 2021). A site's number counts its element's sites in the structure's order.", "Spin–orbit coupling is left out, which can move the gradients at and beside Pb. In our tests it moved some heavy elements' by next to nothing, and Bi's in Bi₂Se₃ by over half.", "We haven't compared a gradient at Pb with measurement, so the known error doesn't cover it.", "The remaining notes are on the crystal's structure and ground state.", "The gap in r²SCAN is typically 20 to 30% too narrow, by our tests.", "With spin–orbit coupling a gap in r²SCAN is usually too narrow, so it needn't be nearer the real one than the gap without."], "caution": "The crystal's structure or ground state is in some doubt; see the notes after the results.", "values": {"sites": {"Ba": {"Vzz_1e21_V_per_m2": -4.17, "asymmetry": 0.09, "isotope": "137Ba", "quadrupole_coupling_size_MHz": 23.8, "highest_NQR_line_MHz": 11.9}, "Pb": {"Vzz_1e21_V_per_m2": -9.33, "asymmetry": 0.21}, "P1": {"Vzz_1e21_V_per_m2": 5.11, "asymmetry": 0.03}, "P2": {"Vzz_1e21_V_per_m2": 5.31, "asymmetry": 0.14}, "O1": {"Vzz_1e21_V_per_m2": 13.0, "asymmetry": 0.45, "Vzz_axis": "at 24° to its shortest bond (to P)", "isotope": "17O", "quadrupole_coupling_size_MHz": 8.04, "highest_NQR_line_MHz": 2.33}, "O2": {"Vzz_1e21_V_per_m2": 7.43, "asymmetry": 0.26, "Vzz_axis": "along c (towards a neighbouring P)", "isotope": "17O", "quadrupole_coupling_size_MHz": 4.6, "highest_NQR_line_MHz": 1.36}, "O3": {"Vzz_1e21_V_per_m2": 8.92, "asymmetry": 0.03, "Vzz_axis": "towards a neighbouring P", "isotope": "17O", "quadrupole_coupling_size_MHz": 5.52, "highest_NQR_line_MHz": 1.66}, "O4": {"Vzz_1e21_V_per_m2": 7.56, "asymmetry": 0.25, "Vzz_axis": "towards a neighbouring P", "isotope": "17O", "quadrupole_coupling_size_MHz": 4.68, "highest_NQR_line_MHz": 1.39}, "O5": {"Vzz_1e21_V_per_m2": 7.37, "asymmetry": 0.11, "Vzz_axis": "towards a neighbouring P", "isotope": "17O", "quadrupole_coupling_size_MHz": 4.56, "highest_NQR_line_MHz": 1.37}}}, "structure": {"cell": {"a": 9.132, "b": 5.63, "c": 13.458}, "sites": [["Ba", "4c", 0.1582, 0.25, 0.2397], ["Pb", "4c", 0.1367, 0.25, 0.9116], ["P", "4c", 0.0429, 0.25, 0.6799], ["P", "4c", 0.2827, 0.25, 0.5342], ["O", "4c", 0.1142, 0.25, 0.5704], ["O", "4c", 0.2768, 0.25, 0.4217], ["O", "4c", 0.3785, 0.25, 0.8366], ["O", "8d", 0.0931, 0.0277, 0.735], ["O", "8d", 0.1434, 0.5261, 0.0742]], "relaxed_in": "r²SCAN", "starting_structure": "a calculated one from the Materials Project"}, "ground_state": {"method": "r²SCAN", "program": "dft", "energy_above_hull_meV_per_atom": 0, "magnetic_order": "none"}, "notes_on_the_results": {"notes": ["By Löwdin's projections, O1's p orbital along the axis of Vzz holds 1.47 electrons, and the two across it 1.81 each on average; O3's p orbital along the axis of Vzz holds 1.54 electrons, and the two across it 1.78 each on average; O4's p orbital along the axis of Vzz holds 1.56 electrons, and the two across it 1.76 each on average. These counts move charge from anions to cations, so they compare only between sites with like neighbours, and to about 0.03 electron. In our tests such counts followed large changes of a gradient, but not always those of about 10%.", "The remaining notes are on the crystal's structure and ground state.", "The ground state's band edges weren't searched for again with spin–orbit coupling, so its gap with that may be too wide."]}, "run_times": {"this_property": ["r²SCAN single point with electric field gradients (44 atoms, 60 k-points): 22 s on 16 vCPUs (AMD EPYC).", "r²SCAN single point (44 atoms, 60 k-points): 32 s on 16 vCPUs (AMD EPYC).", "Together these used 14 vCPU-minutes."]}}